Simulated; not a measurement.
{"formula": "Mg5MnAu6", "space_group": "Immm", "property": "magnetic moments under pressure", "method": {"name": "r²SCAN, from cells of slightly less and more volume with the shape and atoms relaxed, at 0 K", "program": "dft", "known_error": "In our tests of r²SCAN on three strongly magnetic metals, the net moment's fall with pressure was within 12% of the measured one in two of them, but three times too small in YFe₂, and in 29 crystals whose d ln m/d ln V was 1 or more, another meta-GGA found no magnetic order in half, and typically differed by a factor of two in the rest."}, "notes": ["The values leave out spin–orbit coupling.", "The remaining notes are on the crystal's structure and ground state.", "r²SCAN can give a metal moments that are too large, or that the real one lacks, and can choose the wrong order."], "values": {"log_moment_slope_with_log_volume": 0.24, "hydrostatic_bulk_modulus_GPa": 95.5}, "structure": {"cell": {"a": 4.62, "b": 6.499, "c": 13.85}, "sites": [["Mg", "2a", 0, 0, 0], ["Mg", "4i", 0, 0, 0.3319], ["Mg", "4j", 0.5, 0, 0.1663], ["Mn", "2d", 0.5, 0, 0.5], ["Au", "4h", 0, 0.2439, 0.5], ["Au", "8l", 0, 0.2528, 0.1645]], "relaxed_in": "r²SCAN", "starting_structure": "a calculated one from the Alexandria database"}, "ground_state": {"method": "r²SCAN", "program": "dft", "energy_above_hull_meV_per_atom": 8, "magnetic_order": "antiferromagnetic"}, "notes_on_the_results": {"notes": ["With 2% less and more volume (steps of 0.02 in ln V), and the shape and atoms relaxed, in the same magnetic order, the pressure changes by +2.00 and −1.82 GPa, which is a bulk modulus of 95.5 GPa. Each 1% of volume changes a by 0.34%, b by 0.33% and c by 0.33%.", "The integral of the spin density's size, which is 0.41 μB per atom, changes by −0.49% when squeezed and by +0.47% when stretched, so d ln m/d ln V is 0.24.", "The remaining notes are on the crystal's structure and ground state.", "The crystal's relaxation began in space group C2/m with 12 atoms in the primitive cell, and ended within 0.03 Å of the higher symmetry of space group Immm."]}, "run_times": {"this_property": ["r²SCAN relaxation in a fixed cell, 9 runs (24 atoms, 240 k-points, spin-polarised): from 86 s (1 step) to 3.5 min (4 steps) on 16 vCPUs (Intel Xeon), summing to 20 min."]}}